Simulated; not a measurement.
{"what": "The passage of one Cu atom through graphene with no defect, at 2% biaxial tension.", "series": ["Metals through graphene with no defect, at 2% biaxial tension (the metal changes)", "Cu through graphene with no defect, under biaxial tension (the strain changes)"], "method": "Plane-wave PAW DFT in our DFT code, with a smooth cutoff about 450 eV, Gaussian smearing of 0.05 eV, a dipole correction and a search for lower electronic states at each minimum and top. Structures, and every value that names no other method, are from r²SCAN+rVV10 on a shifted 2×2 k-mesh, at its own lattice constant. The values of HSE06+rVV10, rev-vdW-DF2, RPBE are single points at those structures, and not their own minima or saddles. HSE06's rVV10 has our DFT code's own fitted damping. RPBE has no dispersion. Each value under energies includes the change that r²SCAN+rVV10 gave on a shifted 4×4 k-mesh. The periodic cell is neutral, with one guest, and the sheet free-standing, with no substrate, metal film or field. Energies are static, with no zero-point or thermal terms, and with collinear spin and no spin–orbit coupling.", "search": "The learned potential PET-MAD-S 1.6 proposed the structures: it dropped the atom on up to ten spots of each face (or of one, where they're alike) and put it at 16 random places in the sheet, all within 2.3 Å of the cell's middle, and relaxed 11 ways through, of which 2 had their minima relaxed in DFT. The minima and tops given here were then relaxed in r²SCAN+rVV10, with every atom free and the cell fixed, the tops by a climbing elastic band. The atom was also dropped on any of the usual sites that those lacked in r²SCAN+rVV10 itself. The path is the lowest over all those hops, which may be joined through copies by symmetry. Hops that looked far lower than the highest weren't climbed. No path was tried on which the atom stays behind in place of one of the sheet's, so a lower route may exist. The landings and the path were chosen on the coarser k-mesh. In choosing the deepest minimum, one more within 0.15 eV of the lowest was also compared on the finer one.", "lab_check": "The barriers are unchecked, as we found no measured one for a metal's passage through a known opening. Against related measurements, mostly on supported sheets or bulk crystals, r²SCAN+rVV10 missed two of our marks. Taking a top under the free atom's energy plus 0.3 eV as passable, it gave 4 of 5 reported outcomes (3 of them inferred with DFT's help), but not the only one that was blocked, Au at bilayer silica. For K on graphene it gave a binding 46% (0.46 eV) stronger, and a height just over 7% lower, than those on graphite, against marks of 25% and 7%. It met our marks on 6 bond lengths in graphene's holes (1.2% off on average; 4 are EXAFS fits of N-doped carbon powders) and on adatoms' sites and magnetism (5 of 6 right, but not Co's site).", "known_errors": "The search can miss a lower path or minimum. A second one, with other random starts and twice the effort, moved 5 of 58 random cases' barriers by over 0.1 eV: one down by 0.4 eV (53%), and four up by 8 to 14%. Another learned potential led DFT to a barrier over 0.1 eV lower in 2 of 27 (by 4 to 5%), and to such a deeper minimum in 1 of 28 (by 7% of its binding). Cells about twice as large moved 10 barriers by 0.05 eV on average (1.5% of their mean, but 45% of the smallest), and their binding energies by up to 7%, though the cases that depend most on the k-mesh weren't among them. In 4 cases VASP, on the same structures, differed by up to 0.02 eV in the barrier (at most 8%) and up to 0.13 eV in the binding energy (29% of that one).", "definitions": "A minimum counts if the guest has pulled none of the sheet's atoms from its place, or else only where no other was found. A landing is the lowest such one that an atom dropped from that side relaxed into, which can lie within the sheet, or at which the proposed paths stopped at over 0.5 Å from the middle on that side, if the way from there has the same top. A barrier is the path's top over that landing, so it leaves out the energy to get away again afterwards. The binding energy is the free atom's and the empty sheet's, less that of the deepest minimum that counts, which needn't lie on the path. A height is over the sheet's middle plane, as that lies about the atom. The solid metal is fcc Cu.", "empty_sheet": {"cell": "C72", "unstrained_lattice_constant_A": 2.455, "faces_are_alike": true, "widest_straight_channel_radius_to_the_nuclei_A": 1.45, "buckling_A": 0.0, "cell_moment_muB": {"r²SCAN+rVV10": 0.0, "HSE06+rVV10": 0.0, "rev-vdW-DF2": 0.0, "RPBE": 0.0}, "work_function_of_the_upper_face_eV": 4.44}, "free_atom_moment_muB": {"r²SCAN+rVV10": 1.0, "HSE06+rVV10": 1.0, "rev-vdW-DF2": 1.0, "RPBE": 1.0}, "energies": {"barrier_from_above_eV": {"r²SCAN+rVV10": 8.22, "HSE06+rVV10": 8.96, "rev-vdW-DF2": 8.18, "RPBE": 8.27}, "binding_energy_eV": {"r²SCAN+rVV10": 0.69, "HSE06+rVV10": 0.31, "rev-vdW-DF2": 0.44, "RPBE": -0.04}, "top_over_the_free_atom_eV": {"r²SCAN+rVV10": 7.53, "HSE06+rVV10": 8.65, "rev-vdW-DF2": 7.73, "RPBE": 8.31}, "deepest_minimum_over_the_solid_metal_eV": {"r²SCAN+rVV10": 3.44}, "top_over_the_solid_metal_eV": {"r²SCAN+rVV10": 11.66}}, "agreement": {"barrier_from_above": "The 4 functionals span 0.78 eV (9% of r²SCAN+rVV10's value), and agree on the sign.", "binding_energy": "The 4 functionals span 0.73 eV (106% of r²SCAN+rVV10's value), and differ in sign.", "top_over_the_free_atom": "The 4 functionals span 1.12 eV (15% of r²SCAN+rVV10's value), and agree on the sign."}, "rates": {"about": "log₁₀ of the passages a second of an atom at the upper landing, by Arrhenius's law with an assumed, and not calculated, attempt frequency of 10¹³ per second. It leaves out getting away on the far side, and the atom's leaving by easier ways.", "at_100_C": {"r²SCAN+rVV10": -98.0, "HSE06+rVV10": -108.0, "rev-vdW-DF2": -97.5, "RPBE": -98.7, "spread_in_decades": 10.5}, "at_400_C": {"r²SCAN+rVV10": -48.5, "HSE06+rVV10": -54.1, "rev-vdW-DF2": -48.2, "RPBE": -48.9, "spread_in_decades": 5.8}}, "landing_from_above": {"height_A": 2.05, "nearest_neighbours_A": {"C": [2.14, 2.14]}, "guest_hirshfeld_moment_muB": 0.76, "guest_bader_charge_e": 0.13, "largest_move_of_a_sheet_atom_A": 0.06, "cell_moment_muB": {"r²SCAN+rVV10": 1.0, "HSE06+rVV10": 1.0, "rev-vdW-DF2": 1.0, "RPBE": 1.0}, "work_function_of_the_upper_face_eV": 4.34}, "top_of_the_path": {"height_A": 0.37, "nearest_neighbours_A": {"C": [1.85, 1.85, 1.86, 1.87]}, "guest_hirshfeld_moment_muB": 0.09, "guest_bader_charge_e": 0.71, "sheet_bonds_opened": ["C–C from 1.45 to 3.02 Å", "C–C from 1.45 to 3.00 Å"], "largest_move_of_a_sheet_atom_A": 1.86, "cell_moment_muB": {"r²SCAN+rVV10": 1.0, "HSE06+rVV10": 1.0, "rev-vdW-DF2": 0.97, "RPBE": 0.99}, "about_the_moments": "On the finer k-mesh r²SCAN+rVV10 gives the cell 0.74 μB, so these moments, and the splitting of any levels, come partly from the coarser one.", "work_function_of_the_upper_face_eV": 4.91, "energy_of_bending_the_sheet_alone_eV": 12.37}, "path": {"about": "From above to below, in r²SCAN+rVV10, without the finer mesh. Energies count from the landing from above, and the images' include the smearing's entropy.", "steps": [{"minimum_eV": 0.0, "height_A": 2.05, "nearest_neighbours_A": {"C": [2.14, 2.14]}}, {"hop": "climbed", "top_eV": 8.25, "images_height_A": [2.05, 1.91, 1.17, 0.37, -0.56, -1.14, -1.69, -2.01, -2.05], "images_eV": [0.0, 0.51, 7.05, 8.25, 7.64, 7.2, 1.17, 0.07, 0.0], "images_cell_moment_muB": [1.0, 1.0, 0.0, 1.0, 1.0, 1.0, 1.0, 1.0, 1.0]}, {"minimum_eV": 0.0, "height_A": -2.05, "nearest_neighbours_A": {"C": [2.14, 2.14]}}], "higher_paths_tops_eV": [9.09]}, "structures": {"about": "Cartesian positions in Å, from r²SCAN+rVV10, of the guest and of 24 of the sheet's atoms about its way.", "cell": [[15.023, 0.0, 0.0], [-7.512, 13.01, 0.0], [0.0, 0.0, 14.0]], "empty": ["C 0.00 1.45 0.00", "C 1.25 0.72 0.00", "C -1.25 3.61 0.00", "C 0.00 2.89 0.00", "C 2.50 -2.89 0.00", "C 1.25 -0.72 0.00", "C 2.50 -1.45 0.00", "C 2.50 1.45 0.00", "C 3.76 0.72 0.00", "C 1.25 3.61 0.00", "C 2.50 2.89 0.00", "C 3.76 -0.72 0.00", "C -3.76 0.72 0.00", "C -2.50 -2.89 0.00", "C -1.25 -3.61 0.00", "C -3.76 -0.72 0.00", "C -2.50 -1.45 0.00", "C -2.50 1.45 0.00", "C -1.25 0.72 0.00", "C -2.50 2.89 0.00", "C 0.00 -2.89 0.00", "C 1.25 -3.61 0.00", "C -1.25 -0.72 0.00", "C 0.00 -1.45 0.00"], "landing_from_above": ["Cu -0.62 1.09 2.07", "C 0.01 1.45 0.06", "C 1.26 0.72 0.01", "C -1.25 3.62 0.00", "C 0.00 2.90 0.01", "C 2.50 -2.89 -0.01", "C 1.26 -0.73 0.00", "C 2.51 -1.45 0.00", "C 2.51 1.45 0.00", "C 3.76 0.72 0.00", "C 1.25 3.62 0.00", "C 2.51 2.89 0.00", "C 3.76 -0.72 0.00", "C -3.76 0.72 0.00", "C -2.50 -2.89 0.00", "C -1.25 -3.62 0.00", "C -3.76 -0.72 0.01", "C -2.51 -1.45 0.00", "C -2.52 1.45 0.01", "C -1.26 0.72 0.06", "C -2.51 2.89 0.00", "C 0.00 -2.89 0.00", "C 1.25 -3.62 -0.01", "C -1.25 -0.74 0.01", "C 0.00 -1.45 0.00"], "top_of_the_path": ["Cu -0.29 0.53 0.73", "C -0.46 2.12 1.67", "C 1.35 0.52 -0.15", "C -1.34 3.76 0.38", "C -0.10 3.15 0.81", "C 2.56 -2.98 -0.30", "C 1.36 -0.87 -0.34", "C 2.60 -1.55 -0.31", "C 2.49 1.36 -0.03", "C 3.77 0.67 -0.13", "C 1.23 3.63 0.36", "C 2.45 2.84 0.16", "C 3.81 -0.78 -0.22", "C -3.76 0.76 0.37", "C -2.46 -2.93 -0.12", "C -1.23 -3.68 -0.21", "C -3.69 -0.70 0.17", "C -2.42 -1.48 -0.02", "C -2.68 1.66 0.82", "C -1.60 1.45 1.66", "C -2.59 3.04 0.38", "C 0.05 -3.02 -0.31", "C 1.30 -3.71 -0.30", "C -1.13 -0.91 -0.14", "C 0.08 -1.61 -0.33"]}, "run_times": ["relaxation with r²SCAN+rVV10 in our DFT code (2 atoms): 4 s on 8 vCPUs (AMD EPYC).", "starting structures, relaxed by the learned potential PET-MAD-S 1.6 (72 atoms): 87 s on 4 vCPUs (AMD EPYC).", "r²SCAN+rVV10 relaxations in our DFT code, with searches for lower electronic states, 7 runs (72 to 73 atoms): 101 to 277 s each on 16 vCPUs (AMD EPYC, Intel Xeon).", "a search for resting places and paths, by the learned potential PET-MAD-S 1.6 (73 atoms): 1,193 s on 8 vCPUs (AMD EPYC).", "r²SCAN+rVV10 climbing elastic band in our DFT code, with a search for lower electronic states at its top, 2 runs (73 atoms): 1,516 to 1,852 s each on 16 vCPUs (AMD EPYC).", "single points in our DFT code, with searches for lower electronic states, by r²SCAN+rVV10, rev-vdW-DF2, RPBE, 5 runs (1 to 73 atoms): 31 to 891 s each on 16 vCPUs (AMD EPYC, Intel Xeon 6975P-C).", "HSE06+rVV10 single point in our DFT code, started from r²SCAN+rVV10's, with searches for lower electronic states, 4 runs (1 to 73 atoms): 22 to 39 s each on one H200.", "single points in our DFT code, with searches for lower electronic states, by r²SCAN+rVV10 (72 atoms): 225 s on 16 vCPUs (AMD EPYC).", "r²SCAN+rVV10 relaxation of the solid metal in our DFT code (1 atoms): 8 s on 8 vCPUs (AMD EPYC)."]}